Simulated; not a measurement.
{"formula": "CaAl3AmO7", "space_group": "P2_1", "property": "relaxed structure and formation energy", "method": {"name": "r²SCAN", "program": "dft", "known_error": "On compounds of Pa to Cm in our tests, with or without rVV10, it missed over 50 measured formation enthalpies by 0.07 to 0.08 eV per atom and 147 volumes by 2.2% on average."}, "notes": ["DFT took every step of the relaxation. No distortion of lower symmetry was looked for, except any that an order of spins or orbitals brings, so the crystal may be unstable against one.", "The values with spin–orbit coupling rest on a further run, with no atom moved and the spins started along c. All the others leave it out. With Pa to Cm we haven't tested the coupling's effect on the formation energy against measurement, and it can differ much between functionals and between programs.", "The hull is built from a list of measured and predicted phases of these elements, in the same method. Most of those were relaxed by a learned potential and then loosely by DFT, which in a few left the potential's cell as it was.", "In our tests the cohesive energies of Th to Cm missed by up to 1 eV per atom.", "The density takes Am's mass number as 243.", "A label such as Al1 counts that element's sites, in the structure's order.", "Nearly all the compounds of Am from which the hull is built are copies of like elements' compounds, so a missing competing phase is likelier than usual.", "A partly filled 5f shell has several states in r²SCAN, and a calculation can end in one that is up to 0.1 eV per atom above the lowest, with another gap and another ranking of the magnetic orders. In our tests against measurement, r²SCAN bound trivalent americium too weakly, by about 0.8 eV for each Am atom, and tetravalent by 0.4. So it can make americium divalent where it really isn't.", "The moments on americium are the spins alone, without the orbital moment. In trivalent americium, the usual kind, the orbital moment cancels the spin, so americium may really have no moment.", "Americium has no stable isotope, so this crystal is radioactive.", "With spin–orbit coupling a gap in r²SCAN is usually too narrow, so it needn't be nearer the real one than the gap without.", "r²SCAN can choose the wrong magnetic order, or give one to a crystal that really has none."], "caution": "Some of these results are doubtful; see the notes after them.", "values": {"formation_energy_eV_per_atom": -3.3, "energy_above_hull_meV_per_atom": 20, "cohesive_energy_eV_per_atom": 6.22, "band_gap_eV": 0.74, "gap_is_direct": false, "least_direct_gap_eV": 0.76, "density_g_per_cm3": 5.14, "volume_Å3_per_atom": 12.8, "magnetic_order": "ferromagnetic", "kind_of_order_is_decided_in_this_method": false, "net_moment_μB_per_formula_unit": 6.0, "formation_energy_with_spin_orbit_eV_per_atom": -3.311, "band_gap_with_spin_orbit_eV": 0.51, "dimensions_of_bonding": 3, "is_polar": true, "nearest_neighbours_Å": {"Al–O": 1.74, "Am–O": 2.37, "Ca–O": 2.38}, "neighbours": {"Ca": "8 O (6 at 2.38 to 2.66 and 2 at 3.03 to 3.13 Å) and 1 Al at 3.07 Å", "Al1, Al2 and Al3": "4 O at 1.74 to 1.78 Å [AlO₄ tetrahedron, angles 98 to 119°]", "Am": "8 O at 2.37 to 2.74 Å [distorted AmO₈ square antiprism]", "O1": "1 Al at 1.74 Å, 2 Ca at 2.44 and 2.53 Å and 1 Am at 2.45 Å", "O2": "1 Al at 1.74 Å, 2 Am at 2.42 and 2.53 Å and 1 Ca at 2.66 Å", "O3": "2 Al at 1.76 and 1.78 Å (113° apart) and 2 Am at 2.49 and 2.74 Å", "O4": "2 Al at 1.75 Å (114° apart), 1 Am at 2.37 Å and 1 Ca at 3.13 Å", "O5 and O6": "2 Al at 1.74 to 1.77 Å (118 to 129° apart), 1 Ca at 2.39 to 2.45 Å and 1 Am at 2.52 to 2.74 Å", "O7": "2 Al at 1.74 and 1.75 Å (120° apart) and 2 Ca at 2.38 and 3.03 Å"}, "shortest_distances_of_other_pairs_Å": {"Al–Al": 2.94, "Al–Am": 3.18, "Ca–Am": 3.55}, "lowest_mixture_of_other_formulas": [{"formula": "CaAl2O4", "space_group": "P2_1/m", "share_of_atoms": 0.583, "formation_energy_eV_per_atom": -3.327, "structure_is_from": "the Materials Project"}, {"formula": "AlAmO3", "space_group": "Pnma", "share_of_atoms": 0.417, "formation_energy_eV_per_atom": -3.312, "structure_is_by_analogy": true}], "energy_above_that_mixture_meV_per_atom": 20}, "structure": {"cell": {"a": 5.119, "b": 7.744, "c": 7.752, "beta": 89.94}, "sites": [["Ca", "2a", 0.0231, 0, 0.4214], ["Al", "2a", 0.4566, 0.486, 0.8895], ["Al", "2a", 0.4641, 0.1985, 0.6029], ["Al", "2a", 0.4981, 0.3415, 0.2418], ["Am", "2a", 0.0047, 0.6807, 0.0933], ["O", "2a", 0.1978, 0.6972, 0.3814], ["O", "2a", 0.2048, 0.9794, 0.1009], ["O", "2a", 0.2886, 0.4204, 0.0797], ["O", "2a", 0.3064, 0.6874, 0.8615], ["O", "2a", 0.307, 0.0086, 0.676], ["O", "2a", 0.3161, 0.3554, 0.7331], ["O", "2a", 0.3215, 0.2349, 0.4016]], "relaxed_in": "r²SCAN", "before_relaxation": {"source": "a guess, made by putting other elements into another crystal's structure, with its cell estimated from like compounds, by learned potentials and a fit to DFT's volumes", "space_group": "P2_1", "cell": {"a": 5.127, "b": 7.757, "c": 7.758, "beta": 90.64}, "sites": [["Ca", "2a", 0.0205, 0, 0.4218], ["Al", "2a", 0.4555, 0.4818, 0.8914], ["Al", "2a", 0.4627, 0.1948, 0.6047], ["Al", "2a", 0.4984, 0.3362, 0.2429], ["Am", "2a", 0.0067, 0.6809, 0.0936], ["O", "2a", 0.1995, 0.6949, 0.3797], ["O", "2a", 0.2068, 0.9761, 0.0986], ["O", "2a", 0.2871, 0.4162, 0.0801], ["O", "2a", 0.3048, 0.682, 0.8579], ["O", "2a", 0.3069, 0.0041, 0.6748], ["O", "2a", 0.3121, 0.3479, 0.7371], ["O", "2a", 0.3195, 0.2331, 0.4028]]}}, "notes_on_the_results": {"notes": ["Another state ties with parallel spins, which are shown by convention.", "Through its 8 O, Ca shares a face with 1 Am, edges with 2 Ca, 3 Al and 2 Am, and corners with 7 Al. Through its 4 O, Al1 shares edges with 1 Ca and 2 Am, and corners with 1 Ca, 3 Al (Al–O–Al 113 to 129°) and 2 Am. Through its 4 O, Al2 shares edges with 2 Ca and 1 Am, and corners with 2 Ca, 3 Al (Al–O–Al 118 to 129°) and 1 Am. Through its 4 O, Al3 shares corners with 4 Ca, 4 Al (Al–O–Al 113 to 120°) and 4 Am. Through its 8 O, Am shares a face with 1 Ca, edges with 2 Ca, 3 Al and 2 Am, and corners with 7 Al.", "The formation energy is relative to fcc Ca, fcc Al, distorted double hcp Am (antiferromagnetic in r²SCAN, unlike the real metal) and O₂ molecules.", "Another structure of this formula, one built by analogy with a form of CaNdAl₃O₇, in space group Cmm2, lies 4 meV per atom above the crystal, which counts as a tie, and has nearly the same volume.", "The relaxed crystal is itself among the listed phases, one built by analogy with a form of CaLaAl₃O₇.", "The magnetic order is undecided, since the lowest states are too close to rank with confidence.", "The band gap is indirect, from the zone-boundary point k = (0.5, 0, 0) to the zone-boundary point k = (0, 0, 0.5). Both edges of the gap belong to the majority spin. The least direct gap within one spin lies at the zone-boundary point k = (0.5, 0, 0). r²SCAN puts the filled 5f levels of americium too high and the empty ones too low, so the real gap may be much wider than r²SCAN's, as it was by 1.5 to 2 eV in our tests of three dioxides. Here k is in the reciprocal axes of the conventional cell.", "Spin–orbit coupling changes the gap by at most a third, and on average narrows the direct gaps by under a third of the least one, so the bands are taken not to be inverted by it."]}, "run_times": {"relaxation_and_ground_state": ["r²SCAN single point, 16 runs (spin-polarised): from 22 s (24 atoms, 40 k-points, light settings) to 4.3 min (48 atoms, 64 k-points) on 16 vCPUs, summing to 17 min.", "r²SCAN relaxation (24 atoms, 60 k-points, spin-polarised, 8 steps): 5.7 min on 16 vCPUs (Intel Xeon).", "r²SCAN single point with band energies, 3 runs (24 atoms, spin-polarised): from 71 s (40 k-points, bands at 19 k-points) to 3.6 min (128 k-points, bands at 145 k-points) on 16 vCPUs (Intel Xeon), summing to 7.3 min.", "r²SCAN+SOC single point with band energies, 2 runs (24 atoms, 40 k-points): 5.6 min (bands at 19 k-points) and 13 min (with a search for the band edges over many further k-points) on 16 vCPUs.", "Together these used 13 vCPU-hours."]}}